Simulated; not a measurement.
{"formula": "LaSF", "space_group": "P6_3/mmc", "property": "large polarons", "method": {"name": "r²SCAN, by Fröhlich's model and Feynman's solution of it, from the band masses, the Born charges and the vibrations at Γ", "program": "dft", "known_error": "In our tests on six simple semiconductors and halides, the electrons' coupling lay within 20% of the value that follows from measurements in five (listed by Devreese, arXiv:cond-mat/0004497) and was half of it in CuCl (whose measured phonon we took from memory), and holes, edges of d or f bands and compounds of Pb, Bi or Po weren't tested."}, "notes": ["Masses are in electron masses, at the polar phonons' energy from each band edge, and α is the Fröhlich coupling. The model leaves out short-range forces, which can trap a carrier whatever its α.", "The remaining notes are on the crystal's structure and ground state.", "The gap in r²SCAN is typically 20 to 30% too narrow, by our tests."], "caution": "The crystal's structure or ground state is in some doubt; see the notes after the results.", "values": {"electron_frohlich_coupling": 1.87, "electron_polaron_binding_meV": 76, "electron_polaron_mass_m_e": 0.72, "hole_frohlich_coupling": 2.09, "hole_polaron_binding_meV": 86, "hole_polaron_mass_m_e": 0.93, "mean_longitudinal_polar_phonon_meV": 40}, "structure": {"cell": {"a": 4.175, "c": 7.806}, "sites": [["La", "2c", "1/3", "2/3", 0.25], ["S", "2a", 0, 0, 0], ["F", "2d", "1/3", "2/3", 0.75]], "relaxed_in": "r²SCAN", "starting_structure": "a calculated one from the Open Quantum Materials Database"}, "ground_state": {"method": "r²SCAN", "program": "dft", "energy_above_hull_meV_per_atom": 30, "magnetic_order": "none"}, "notes_on_the_results": {"notes": ["ε∞ is 5.21 and ε₀ is 20.0, and 1/ε∞ − 1/ε₀, as a mean over directions, is 0.142. The longitudinal polar modes that screen most lie between 30 and 50 meV.", "Electrons, at Γ: the conductivity mass is 0.50, and α uses ⟨√m⟩² = 0.50. Summed over the polar modes, α is 1.87, and with a mean phonon of 40 meV the length √(ħ/2mω) is 13.8 Å. The polaron is bound by 76.1 meV, and its mass is 0.72.", "Holes, at Γ: the conductivity mass is 0.57, and α uses ⟨√m⟩² = 0.64. Summed over the polar modes, α is 2.09, and with a mean phonon of 40 meV the length √(ħ/2mω) is 12.2 Å. The polaron is bound by 86.1 meV, and its mass is 0.93. With the band's anisotropy, the coupling is taken to add to the polaron's mass as α = 2.46 would in a round band. By direction and band, the masses run from about 0.29 to 1.0 or more, so one mass stands for them only roughly.", "The remaining notes are on the crystal's structure and ground state.", "The crystal lies 30 meV per atom above another structure of this formula, a measured one (COD 1521890) in space group P4/nmm."]}, "run_times": {"this_property": ["r²SCAN DFPT Γ-point phonons, permittivity and Born charges with their ground state (6 atoms, 196 k-points, further k-points of its own for the field's response): 16 s on 16 vCPUs (Intel Xeon).", "r²SCAN single point with band energies (6 atoms, 108 k-points, bands at 42 k-points): 14 s on 4 vCPUs (Intel Xeon).", "Together these used 5.2 vCPU-minutes."]}}